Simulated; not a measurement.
{"material": "amorphous Ge₃₃S₃₇Se₃₀", "nominal_atomic_percent": {"Ge": 33.0, "S": 37.0, "Se": 30.0}, "how_its_cells_were_made": "A learned potential (a NEP) cooled 6 melts of about 100 atoms (starting temperature 1200 K) at 0.7 K/ps, under 0.3 GPa, and another, PET-MAD, annealed them. VASP, in r²SCAN+rVV10 without spin, then relaxed each glass's atoms and volume at 0 K. The melts were cooled under a load, which was chosen to bring six trial glasses near their measured densities. So fast a quench leaves more disorder than a real glass has, and the composition may really crystallise or unmix.", "cell": "Number 2 of 6. One cell's values scatter about the glass's.", "atoms_in_the_cell": {"Ge": 33, "S": 37, "Se": 30}, "structure": {"method": "A learned potential's quench, last relaxed in r²SCAN+rVV10 by our DFT code.", "cubic_cell_side_angstrom": 14.18, "positions_angstrom": {"Ge": [[5.79, 3.04, 3.69], [4.62, 2.46, 9.78], [3.26, 1.63, 3.35], [4.41, 10.03, 5.1], [3.05, 11.34, 2.65], [9.75, 0.01, 7.79], [0.04, 6.55, 9.54], [1.3, 2.95, 8.6], [10.81, 7.33, 6.22], [7.58, 4.09, 0.68], [7.55, 2.22, 9.17], [14.05, 5.26, 1.68], [11.62, 7.51, 0.31], [8.46, 7.37, 8.62], [11.06, 7.01, 10.97], [12.84, 0.49, 9.96], [14.08, 7.24, 6.0], [0.69, 2.38, 1.24], [3.92, 10.49, 8.45], [13.04, 1.19, 6.61], [8.46, 5.41, 3.61], [10.99, 13.65, 4.19], [6.94, 9.55, 7.33], [0.15, 13.55, 2.72], [13.64, 9.02, 12.03], [10.03, 10.31, 1.67], [9.55, 0.41, 11.35], [4.47, 7.57, 13.26], [4.43, 10.62, 13.74], [9.39, 13.09, 0.81], [1.55, 7.71, 3.61], [5.01, 4.7, 12.54], [2.54, 11.1, 10.94]], "S": [[0.06, 3.06, 6.76], [3.44, 12.02, 4.72], [4.75, 6.52, 11.29], [1.84, 6.3, 5.28], [6.25, 7.65, 8.27], [1.14, 11.72, 1.68], [11.77, 9.13, 10.83], [13.21, 12.74, 8.94], [11.84, 1.49, 4.78], [0.74, 7.27, 11.55], [6.06, 0.74, 9.93], [9.64, 8.45, 0.48], [0.28, 3.58, 3.09], [10.6, 10.22, 3.74], [9.29, 2.48, 10.55], [4.0, 12.2, 12.22], [12.52, 5.75, 5.68], [2.63, 12.22, 8.99], [5.93, 11.36, 8.19], [7.17, 4.15, 12.67], [6.46, 2.43, 1.62], [3.66, 3.79, 3.74], [11.5, 5.98, 12.88], [3.44, 9.2, 10.2], [2.81, 9.06, 13.72], [8.84, 7.08, 10.81], [1.51, 6.79, 1.61], [4.76, 11.9, 1.4], [9.17, 13.11, 9.67], [3.21, 1.9, 8.13], [3.35, 9.1, 6.8], [7.25, 5.97, 1.81], [13.48, 0.64, 1.09], [13.26, 9.01, 0.04], [9.08, 9.44, 7.89], [9.64, 0.31, 2.61], [11.54, 1.53, 8.35]], "Se": [[9.39, 7.46, 4.16], [12.05, 6.33, 2.31], [8.21, 0.18, 13.29], [9.79, 3.49, 3.11], [6.72, 9.71, 4.97], [6.17, 4.12, 9.05], [1.41, 0.53, 4.39], [3.57, 2.93, 11.84], [0.17, 13.47, 7.18], [10.17, 12.52, 6.19], [14.03, 9.07, 4.43], [1.92, 5.21, 8.9], [0.33, 2.02, 10.57], [12.67, 12.12, 3.58], [6.25, 9.13, 13.54], [2.86, 1.44, 1.02], [9.34, 5.62, 7.39], [11.26, 11.82, 0.19], [6.97, 4.39, 5.21], [8.31, 1.67, 6.98], [0.09, 4.03, 13.83], [5.25, 0.76, 4.25], [0.41, 11.21, 11.95], [4.15, 5.58, 0.36], [12.11, 5.5, 9.45], [9.91, 3.64, 0.79], [11.8, 0.24, 12.05], [3.64, 8.94, 3.05], [0.06, 8.4, 8.06], [7.91, 11.39, 1.49]]}}, "density": {"method": "The volume that VASP's r²SCAN+rVV10 gave after the learned potential's quench.", "known_error": "It was about 4% under the measured density in 32 chalcogenide glasses and films.", "g_per_cm3": 3.47}, "thermal_conductivity": {"method": "Calculated by the harmonic theory of Allen and Feldman, in r²SCAN+rVV10 without spin, by our plane-wave PAW DFT code. That relaxed the cell's atoms again at its volume, to 0.003 eV/Å, and found its force constants by perturbation theory, at 300 eV and Γ. They were interpolated to 4×4×4 wavevectors, with the long-ranged forces of the Born charges. A mode's diffusivity sums its couplings to the others by the heat flux, and we gave that sum's delta function a Gaussian's standard deviation of 0.53 meV, which is four spacings of the lower half of the modes. The modes have Bose–Einstein statistics, and the structure is frozen at every temperature. Anharmonicity, the long free paths of sound waves, any electrons' heat and a film's interfaces are left out.", "known_error": "It usually reads low, and it failed its check on changes. For about 35 chalcogenide glasses and films at room temperature, it gave a median of about 0.75 of the measured value, and 0.6 to 1.15 for eight in ten. Most bulk selenides read about 0.7, as did Ge₂Sb₂Te₅, the best-measured film, while one laboratory's films and two Te-rich glasses mostly read high. It followed the changes among bulk Ge–Ga–Se glasses, but among like tellurides it did worse than assuming none. Other temperatures are unchecked, and many such glasses soften or crystallise below 600 K.", "at_300_k_w_per_m_k": 0.182, "along_x_y_and_z_at_300_k_w_per_m_k": [0.202, 0.137, 0.208], "by_temperature_w_per_m_k": {"100 K": 0.153, "150 K": 0.168, "200 K": 0.176, "250 K": 0.18, "300 K": 0.182, "400 K": 0.185, "500 K": 0.186, "600 K": 0.187}}, "dielectric_response": {"method": "Perturbation theory in r²SCAN+rVV10 by our DFT code, on one shifted k-point, with the ions' part from the harmonic modes at Γ. One soft mode can dominate that part in a cell.", "known_error": "These weren't checked against measurements, and defect levels in a quenched cell's gap can inflate them. In 99 chalcogenide cells the electronic constant was a median 6% above that of a method in VASP, and the static one 9%.", "electronic_dielectric_constant": 5.49, "static_dielectric_constant": 8.06, "mean_born_charges_e": {"Ge": 2.48, "S": -1.42, "Se": -0.98}}, "run_times": ["r²SCAN+rVV10 relaxation, perturbation theory with a field and Allen–Feldman sums in our DFT code (100 atoms): 766 s on 16 vCPUs (AMD EPYC)."]}